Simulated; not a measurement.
{"material": "amorphous SiO₂/largely crystalline HfO₂ with an oxide layer of 50% La and 50% Pm", "family": "dipole layers between amorphous silica and largely crystalline hafnia", "design": {"dopant": "La", "codopant": "Pm", "share": 50}, "added_cations_1e14_per_cm2": {"La": 3.63, "Pm": 3.63}, "method": "Learned potentials made this structure. NEP89 quenched the two films, and PET-MAD relaxed them, and then, with every mass set to 25 u, melted the middle of the stack at 5000 K, held it at 3200 K for 4.5 ps, cooled it to 1400 K in 9 ps and then to 100 K, and relaxed it. r²SCAN in our DFT code at 500 eV (PAW, Γ point, dipole correction) then relaxed it for up to 12 steps, towards 0.12 eV/Å. Atoms tagged 0 stayed where the potentials put them, and those tagged 2 moved as one body. The undoped stacks' and crystalline oxides' values were calculated beforehand in our DFT code, with the same PAW files. A threshold shift is the vacuum step of a blank, which is the same stack with a layer of HfO₂, less this stack's. The learned potential is poor for open 4f shells, so it melted La in place of Pm, and only the DFT relaxation tells the two apart. There Pm is trivalent, with its 4f electrons held in the core, so their levels are left out of the gap.", "check_against_measurements": "This method missed its check: for six elements, differences between mean shifts were 0.32 V off, where 0.25 was allowed and predicting no change gives 0.44. That supports a large change's direction, and not its size. The other quantities are unchecked. No measured shift was compared for Pm.", "limits": "There is no silicon channel, gate metal or fixed charge, and the layer was put at the interface by hand. The potentials have no explicit long-range electrostatics. PET-MAD's energies favour large dipoles more than r²SCAN's do, so it probably exaggerates differences between layers. The slab's free faces can set its gap. The melt's height is fixed by an assumed volume for each oxide, which the added thickness mostly repeats.", "note": "This is one small glass. Its step scatters from glass to glass by 0.6 to 1.2 V, depending on the layer, so only the mean of many is a prediction. A state's shares are as our DFT code divides it among the atoms, and another division would give other shares.", "caution": "Some of these results are doubtful; see the notes after them.", "zero_of_the_shifts": "The blank only adds HfO₂ to HfO₂, which should shift nothing, yet its vacuum step lies 0.26 ± 0.05 V from that of the stack with no layer, for an unknown cause. So the zero of these shifts is unsure by about that much, and those from the blank were mostly more negative than the measured ones.", "threshold_shift_of_all_cells_V": {"mean": -0.675, "standard_error": 0.064, "cells": 128, "mean_from_the_stack_with_no_layer": -0.411}, "r2SCAN": {"vacuum_step_hafnia_less_silica_eV": -0.87, "slab_gap_eV": 3.966, "highest_filled_state_shares": {"O": 0.95, "Si": 0.0, "Hf": 0.05, "La": 0.0, "Pm": 0.0}, "lowest_empty_state_shares": {"O": 0.39, "Si": 0.01, "Hf": 0.19, "La": 0.23, "Pm": 0.17}, "threshold_shift_V": -0.959, "largest_force_left_eV_per_angstrom": 0.231, "dopants": {"La": {"effective_coordination_number": 5.82, "oxygen_bond_angstrom": 2.467, "share_of_its_oxygens_on_Si": 0.5, "share_of_its_oxygens_on_Hf": 0.67}, "Pm": {"effective_coordination_number": 4.8, "oxygen_bond_angstrom": 2.34, "share_of_its_oxygens_on_Si": 0.35, "share_of_its_oxygens_on_Hf": 0.65}}, "Si_O_Si_bridges": 41, "oxygens_on_one_Si": 15, "O_O_bonds": 0}, "structure_from_the_learned_potentials": {"cell_angstrom": [10.5, 10.5, 29.0], "elements": "O O Si O O Si O O O O Si Si O Si O O Si Si Si O Si O O O Si Si O O O O Si Si O O O O Si O O O O O Si O Si Si O Si O O O O Si O O O O O O O O Si O Si Si Si O O Si O O O O O Hf O O O O O O Hf Hf Hf Hf O Hf Hf O O O O O O O Hf O Hf O O O O O O Hf O Hf Hf O O Hf O Hf O O O O O Hf Hf Hf O O Hf O O O Hf O O O Hf Hf O O Hf O O O O Hf Hf O O O O O La O O Pm O O Pm O La O La O O Pm La Pm O", "tags": "10011100110111100111001010010100011010000001010000110001011001111111010121122121211112211111222221211221122211222122111111112222111221221211222211111111111111111111", "positions_angstrom": [[8.624, 5.904, 13.01], [4.109, 6.675, 7.212], [1.584, 4.051, 7.736], [8.962, 4.389, 18.517], [6.781, 5.71, 11.253], [1.434, 4.101, 10.897], [2.352, 7.379, 5.459], [8.678, 5.124, 7.353], [3.432, 2.189, 9.742], [8.804, 3.387, 9.438], [1.629, 8.667, 6.18], [7.544, 4.844, 12.468], [8.765, 1.188, 13.269], [1.52, 9.051, 9.326], [8.993, 9.102, 12.044], [1.655, 8.47, 7.806], [7.398, 9.168, 8.269], [9.338, 0.924, 17.187], [9.157, 9.878, 10.642], [2.846, 7.644, 12.834], [3.836, 0.393, 6.037], [2.869, 3.189, 7.268], [6.279, 10.401, 12.551], [0.127, 3.354, 7.571], [3.606, 7.684, 11.379], [7.943, 5.652, 5.989], [7.91, 9.407, 5.169], [0.005, 9.193, 9.939], [6.96, 10.434, 7.348], [0.84, 5.327, 11.716], [5.672, 6.67, 7.632], [6.789, 10.482, 5.728], [5.194, 10.15, 5.487], [2.124, 0.035, 9.337], [2.385, 8.114, 10.348], [5.534, 3.272, 6.394], [8.624, 4.596, 16.942], [0.074, 8.82, 5.692], [6.182, 8.06, 8.328], [6.534, 6.389, 6.301], [7.602, 4.289, 5.116], [2.514, 9.981, 5.785], [3.943, 3.288, 6.038], [4.72, 0.013, 10.108], [9.007, 8.393, 5.894], [4.822, 10.462, 11.768], [3.984, 0.674, 7.643], [2.973, 6.073, 6.206], [8.116, 2.613, 7.019], [3.692, 1.853, 5.284], [0.302, 2.914, 11.177], [1.704, 4.358, 9.336], [9.042, 3.619, 7.867], [3.614, 4.779, 5.384], [7.008, 1.477, 5.083], [4.276, 6.349, 10.67], [8.846, 6.849, 5.342], [7.286, 3.656, 16.786], [8.309, 3.426, 11.918], [8.65, 8.45, 7.493], [5.913, 5.393, 8.6], [3.59, 0.697, 9.187], [9.162, 1.016, 10.619], [9.242, 2.621, 10.794], [4.063, 2.836, 11.076], [5.528, 5.393, 10.233], [9.923, 4.358, 16.059], [5.169, 3.883, 10.571], [7.038, 2.917, 5.853], [7.844, 9.519, 9.751], [1.665, 5.462, 6.958], [3.353, 10.408, 12.508], [0.51, 5.972, 23.91], [0.441, 1.757, 14.861], [1.759, 2.1, 16.4], [8.151, 7.713, 21.902], [5.43, 0.718, 22.097], [10.163, 10.041, 16.739], [8.195, 2.461, 23.856], [1.737, 0.062, 18.856], [0.505, 2.472, 23.915], [2.848, 9.396, 14.11], [10.349, 7.753, 19.473], [0.073, 4.123, 19.733], [3.341, 3.97, 19.476], [0.503, 9.475, 23.917], [6.903, 4.213, 23.483], [3.758, 7.673, 19.43], [4.602, 6.98, 17.731], [1.874, 7.854, 18.925], [2.713, 8.071, 15.87], [4.53, 9.391, 20.245], [8.151, 4.21, 21.898], [8.195, 9.458, 23.862], [5.43, 4.218, 22.093], [1.653, 7.723, 23.488], [0.18, 0.72, 22.099], [3.834, 0.72, 19.161], [2.901, 7.729, 21.901], [4.374, 2.425, 20.292], [3.783, 9.511, 17.845], [8.151, 0.71, 21.903], [5.43, 7.721, 22.095], [9.421, 2.516, 20.314], [8.545, 8.047, 16.71], [0.178, 7.722, 22.101], [4.315, 2.468, 22.382], [6.901, 7.713, 23.486], [1.462, 2.605, 20.068], [0.08, 1.936, 17.678], [1.651, 0.723, 23.491], [8.2, 5.957, 23.856], [9.566, 2.467, 22.385], [8.411, 1.15, 15.91], [5.754, 2.466, 23.91], [2.946, 9.474, 23.861], [8.684, 0.712, 18.651], [9.992, 9.567, 20.292], [5.032, 8.595, 16.416], [1.728, 9.274, 17.204], [9.778, 0.092, 14.479], [8.561, 8.833, 14.836], [1.64, 4.748, 18.592], [0.212, 0.995, 19.777], [2.902, 4.221, 21.897], [2.951, 5.973, 23.852], [2.948, 2.476, 23.859], [9.568, 5.967, 22.384], [8.508, 7.984, 18.794], [4.75, 9.722, 14.824], [10.114, 5.995, 20.316], [9.564, 9.47, 22.388], [6.9, 0.713, 23.488], [6.822, 9.027, 17.221], [5.758, 5.966, 23.907], [4.318, 5.97, 22.379], [3.977, 5.859, 20.224], [0.18, 4.218, 22.099], [0.819, 9.425, 13.858], [4.872, 1.799, 12.01], [1.656, 4.22, 23.486], [4.314, 9.47, 22.386], [5.753, 9.466, 23.914], [2.901, 0.727, 21.904], [2.766, 3.593, 11.724], [4.913, 8.618, 11.649], [2.21, 3.794, 15.512], [5.625, 5.201, 16.226], [3.166, 2.22, 17.932], [5.815, 7.189, 15.153], [1.574, 5.901, 16.387], [0.064, 7.648, 17.326], [6.58, 4.247, 13.635], [6.782, 2.968, 19.176], [2.308, 0.21, 15.869], [6.892, 8.212, 13.156], [5.816, 0.89, 18.776], [7.132, 9.673, 19.637], [7.991, 6.103, 16.625], [5.01, 4.204, 18.336], [0.251, 7.382, 12.617], [6.788, 1.805, 13.82], [0.139, 3.929, 13.851], [0.665, 6.098, 14.402]]}, "structure_after_r2SCAN": {"cell_angstrom": [10.5, 10.5, 29.0], "elements": "O O Si O O Si O O O O Si Si O Si O O Si Si Si O Si O O O Si Si O O O O Si Si O O O O Si O O O O O Si O Si Si O Si O O O O Si O O O O O O O O Si O Si Si Si O O Si O O O O O Hf O O O O O O Hf Hf Hf Hf O Hf Hf O O O O O O O Hf O Hf O O O O O O Hf O Hf Hf O O Hf O Hf O O O O O Hf Hf Hf O O Hf O O O Hf O O O Hf Hf O O Hf O O O O Hf Hf O O O O O La O O Pm O O Pm O La O La O O Pm La Pm O", "tags": "10011100110111100111001010010100011010000001010000110001011001111111010121122121211112211111222221211221122211222122111111112222111221221211222211111111111111111111", "positions_angstrom": [[8.511, 6.02, 12.897], [4.109, 6.675, 7.212], [1.584, 4.051, 7.736], [8.932, 3.613, 17.988], [6.728, 5.71, 11.214], [1.449, 4.094, 10.842], [2.352, 7.379, 5.459], [8.678, 5.124, 7.353], [3.415, 2.174, 9.771], [8.823, 3.428, 9.436], [1.629, 8.667, 6.18], [7.552, 4.846, 12.382], [9.22, 1.409, 13.023], [1.53, 9.057, 9.312], [9.16, 9.318, 12.096], [1.655, 8.47, 7.806], [7.398, 9.168, 8.269], [9.553, 0.441, 16.802], [9.205, 9.913, 10.587], [2.896, 7.386, 12.682], [3.836, 0.393, 6.037], [2.869, 3.189, 7.268], [6.356, 10.381, 12.469], [0.127, 3.354, 7.571], [3.614, 7.602, 11.243], [7.943, 5.652, 5.989], [7.91, 9.407, 5.169], [0.008, 9.23, 9.863], [6.96, 10.434, 7.348], [0.755, 5.278, 11.607], [5.672, 6.67, 7.632], [6.789, 10.482, 5.728], [5.194, 10.15, 5.487], [2.164, 0.026, 9.355], [2.404, 8.09, 10.263], [5.534, 3.272, 6.394], [8.534, 3.851, 16.426], [0.074, 8.82, 5.692], [6.182, 8.06, 8.328], [6.534, 6.389, 6.301], [7.602, 4.289, 5.116], [2.514, 9.981, 5.785], [3.943, 3.288, 6.038], [4.809, 0.055, 10.065], [9.007, 8.393, 5.894], [4.884, 10.449, 11.722], [3.984, 0.674, 7.643], [2.973, 6.073, 6.206], [8.116, 2.613, 7.019], [3.692, 1.853, 5.284], [0.371, 2.836, 11.072], [1.775, 4.372, 9.31], [9.042, 3.619, 7.867], [3.614, 4.779, 5.384], [7.008, 1.477, 5.083], [4.231, 6.272, 10.522], [8.846, 6.849, 5.342], [7.145, 2.962, 16.265], [8.358, 3.471, 11.852], [8.65, 8.45, 7.493], [5.913, 5.393, 8.6], [3.618, 0.696, 9.192], [9.115, 1.036, 10.427], [9.278, 2.606, 10.76], [4.062, 2.805, 11.104], [5.503, 5.335, 10.191], [9.657, 3.476, 15.396], [5.178, 3.829, 10.574], [7.038, 2.917, 5.853], [7.871, 9.429, 9.779], [1.665, 5.462, 6.958], [3.399, 10.334, 12.428], [0.696, 5.366, 23.493], [0.795, 1.217, 14.545], [1.962, 1.649, 16.146], [8.336, 7.107, 21.484], [5.616, 0.112, 21.679], [10.486, 9.664, 16.384], [8.381, 1.856, 23.439], [1.899, -0.494, 18.582], [0.691, 1.866, 23.498], [2.964, 9.109, 13.882], [10.384, 7.123, 19.033], [0.11, 3.472, 19.183], [3.409, 3.386, 19.123], [0.689, 8.869, 23.5], [7.089, 3.607, 23.066], [3.81, 7.102, 19.063], [4.513, 6.378, 17.281], [1.928, 7.245, 18.498], [2.791, 7.606, 15.552], [4.702, 8.778, 19.871], [8.336, 3.605, 21.481], [8.381, 8.852, 23.445], [5.616, 3.612, 21.676], [1.838, 7.117, 23.07], [0.366, 0.114, 21.682], [3.977, 0.13, 18.886], [3.086, 7.123, 21.484], [4.565, 1.883, 19.899], [3.896, 8.931, 17.576], [8.336, 0.104, 21.486], [5.616, 7.115, 21.678], [9.55, 1.903, 19.918], [8.49, 7.342, 16.304], [0.364, 7.117, 21.684], [4.5, 1.863, 21.965], [7.087, 7.108, 23.069], [1.574, 2.055, 19.682], [0.232, 1.519, 17.358], [1.836, 0.117, 23.074], [8.386, 5.351, 23.439], [9.752, 1.861, 21.968], [8.624, 0.638, 15.512], [5.94, 1.86, 23.493], [3.132, 8.868, 23.444], [8.846, 0.153, 18.22], [10.075, 8.949, 19.857], [5.101, 8.068, 16.122], [1.831, 8.809, 16.878], [9.9, -0.236, 14.008], [8.797, 8.373, 14.577], [1.727, 4.158, 18.132], [0.325, 0.389, 19.414], [3.087, 3.615, 21.48], [3.137, 5.367, 23.434], [3.134, 1.87, 23.442], [9.754, 5.361, 21.967], [8.536, 7.324, 18.389], [4.94, 9.105, 14.464], [10.182, 5.336, 19.839], [9.75, 8.864, 21.971], [7.085, 0.107, 23.071], [6.894, 8.487, 16.907], [5.943, 5.361, 23.49], [4.504, 5.364, 21.962], [4.093, 5.289, 19.818], [0.366, 3.612, 21.682], [0.946, 9.038, 13.682], [4.858, 1.77, 12.045], [1.841, 3.614, 23.068], [4.499, 8.864, 21.969], [5.939, 8.86, 23.497], [3.087, 0.121, 21.487], [2.754, 3.59, 11.742], [4.912, 8.565, 11.51], [2.366, 3.398, 15.305], [5.562, 4.693, 15.801], [3.328, 1.642, 17.656], [6.116, 6.753, 14.94], [1.814, 5.546, 16.186], [0.06, 7.096, 16.914], [6.582, 4.164, 13.495], [6.744, 2.397, 18.638], [2.612, -0.234, 15.665], [6.844, 8.081, 13.005], [5.941, 0.313, 18.396], [7.307, 9.123, 19.264], [7.995, 5.395, 16.258], [5.056, 3.658, 17.938], [0.143, 7.022, 12.854], [7.15, 1.809, 13.661], [0.51, 3.34, 13.661], [0.658, 5.556, 14.383]]}, "notes_on_the_results": {"known_limit": "Where our DFT code holds a lanthanide's 4f shell in the core, it uses pslibrary's PAW files with an added f projector. That projector was set by agreement with VASP, so a repeat in VASP isn't wholly independent. "}, "run_times": ["melt and quench of 2 cells with the learned potential PET-MAD, 64 runs (164 atoms): 2,078 to 4,706 s each on 4 vCPUs (AMD EPYC, Intel Xeon).", "r²SCAN relaxation in our DFT code, 128 runs (164 atoms): 149 to 1,070 s each on 16 vCPUs (AMD EPYC, Intel Xeon).", "HSE06 single point in our DFT code, 4 runs (164 atoms): 526 to 915 s each on 16 vCPUs (AMD EPYC, Intel Xeon)."]}